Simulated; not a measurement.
{"formula": "V3S5", "space_group": "P1", "property": "band gap and magnetic moments under pressure", "method": {"name": "r²SCAN, from cells of slightly less and more volume with the shape and atoms relaxed, at 0 K", "program": "dft", "known_error": "In our tests of r²SCAN on nine mostly stiff crystals without moments, the gap's dE/d ln V was on average 1.0 eV from the measured one and its dE/dP 7 meV per GPa, though a soft crystal's error per GPa can be many times that, and those tests say nothing of a magnet's slopes."}, "notes": ["The remaining notes are on the crystal's structure and ground state.", "r²SCAN can choose the wrong magnetic order, or give one to a crystal that really has none."], "caution": "Some of these results are doubtful; see the notes after them.", "structure": {"cell": {"a": 5.58, "b": 7.111, "c": 7.831, "alpha": 110.8, "beta": 97.17, "gamma": 104.93}, "sites": [["V", "1a", 0, 0, 0], ["V", "1a", 0.0706, 0.2906, 0.8007], ["V", "1a", 0.199, 0.3956, 0.3934], ["V", "1a", 0.4132, 0.8019, 0.7985], ["V", "1a", 0.6073, 0.1938, 0.1935], ["V", "1a", 0.7992, 0.5981, 0.5958], ["S", "1a", 0.0444, 0.652, 0.8917], ["S", "1a", 0.1025, 0.9419, 0.7042], ["S", "1a", 0.241, 0.0559, 0.2922], ["S", "1a", 0.3029, 0.3407, 0.1008], ["S", "1a", 0.4331, 0.4503, 0.6921], ["S", "1a", 0.4956, 0.7369, 0.498], ["S", "1a", 0.6396, 0.852, 0.0928], ["S", "1a", 0.7032, 0.1454, 0.8996], ["S", "1a", 0.8427, 0.2525, 0.4946], ["S", "1a", 0.9007, 0.5402, 0.3026]], "relaxed_in": "r²SCAN", "starting_structure": "a guess, made by putting other elements into another crystal's structure, and relaxing or resizing it with learned potentials"}, "values": {"gap_slope_with_pressure_meV_per_GPa": -16.5, "gap_slope_with_log_volume_eV": 0.9, "least_direct_gap_slope_with_log_volume_eV": 1.04, "log_moment_slope_with_log_volume": 2.66, "hydrostatic_bulk_modulus_GPa": 54.6}, "ground_state": {"method": "r²SCAN", "program": "dft", "energy_above_hull_meV_per_atom": 56, "band_gap_eV": 0.15, "magnetic_order": "antiferromagnetic"}, "notes_on_the_results": {"notes": ["With 1% less and more volume (steps of 0.01 in ln V), and the shape and atoms relaxed, in the same magnetic order, the pressure changes by +0.56 and −0.53 GPa, which is a bulk modulus of 54.6 GPa. Each 1% of volume changes a by 0.20%, b by 0.47% and c by 0.46%, and the angles too.", "The r²SCAN gap changes by −10 meV when squeezed and by +8 meV when stretched, so dE/d ln V is 0.90 eV and dE/dP is −16.5 meV per GPa.", "The least direct gap changes by −11 meV when squeezed and by +10 meV when stretched, so its dE/d ln V is 1.04 eV and its dE/dP is −19.0 meV per GPa.", "The integral of the spin density's size, which is 0.43 μB per atom, changes by −2.69% when squeezed and by +2.63% when stretched, so d ln m/d ln V is 2.66.", "A slope of under 1 eV in the volume is within the method's error, so even its sign is unsure.", "The remaining notes are on the crystal's structure and ground state.", "Another structure of this formula, one from the Materials Project in space group P-1, lies 30 meV per atom below the crystal.", "Calculated moments can open a gap as narrow as this crystal's in one that is really a metal, as r²SCAN's do in TaSe₂, though a real gap may also be wider."]}, "run_times": {"this_property": ["r²SCAN relaxation in a fixed cell, 9 runs (32 atoms, 80 k-points, spin-polarised): from 1.9 min (2 steps) to 4.3 min (5 steps) on 16 vCPUs (AMD EPYC), summing to 31 min.", "r²SCAN single point with band energies, 3 runs (32 atoms, 80 k-points, bands at 179 k-points, spin-polarised): 3.7 to 7.8 min each on 16 vCPUs (AMD EPYC), summing to 16 min.", "Together these used 12 vCPU-hours."]}}